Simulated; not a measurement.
{"formula": "LiAgCo2F8", "space_group": "Cmmm", "property": "refractive index and optical absorption", "method": {"name": "r²SCAN+U by independent particles, moved to HSE06's gap, without excitons, local fields, phonons or spin–orbit coupling", "program": "dft", "known_error": "Our tests don't cover a spectrum that fails its checks."}, "notes": ["HSE06 can hold up moments and open a false gap in a compound that is really a metal, as many with one d electron or a mixed valence are.", "The remaining notes are on the crystal's structure and ground state.", "In our tests on five chlorides and bromides, the gap in r²SCAN with a U was up to 1.5 eV too narrow. We have tested no fluoride, whose gap may be several eV too narrow.", "r²SCAN+U can choose the wrong magnetic order, or give one to a crystal that really has none."], "caution": "Some of these results are doubtful; see the notes after them.", "values": {"refractive_index_at_589_nm": null, "onset_of_direct_absorption_at_1_per_μm_eV": null}, "structure": {"cell": {"a": 6.576, "b": 7.091, "c": 6.249}, "sites": [["Li", "2a", 0, 0, 0], ["Ag", "2d", 0, 0, 0.5], ["Co", "4l", 0, 0.5, 0.2422], ["F", "4i", 0, 0.3161, 0], ["F", "4j", 0, 0.3303, 0.5], ["F", "8o", 0.2184, 0, 0.225]], "relaxed_in": "r²SCAN+U (U = 2.3 eV on Co)", "starting_structure": "a calculated one from the Alexandria database"}, "ground_state": {"method": "r²SCAN+U", "program": "dft", "energy_above_hull_meV_per_atom": 33, "magnetic_order": "antiferromagnetic"}, "notes_on_the_results": {"notes": ["The unshifted direct gap is under 0.15 eV. The dipoles grow as one over that gap, and a shift doesn't shrink them, so the absorption near the edge can be far too high. So none of the figures in these notes is given as a value.", "Optical spectrum by independent particles, in the DFT code with r²SCAN+U, without excitons, local fields, phonons or spin–orbit coupling. Every transition is moved up by 0.78 eV, which makes the least direct gap 0.90 eV, as in HSE06. That is also its band gap.", "The transition across r²SCAN+U's least direct gap is weak: its Kane energy 2|p|²/m is 0.37 eV, as a mean over polarisations (1.1 along a, 0.00 along b and 0.00 along c). No transition at that point up to 3.0 eV higher has a mean Kane energy of 1 eV. But absorption is strong just above that gap, from transitions at other k-points, so this one doesn't describe the edge, which is given no Kane energy.", "Averaged over polarisations, absorption reaches 1 per μm (10⁴ cm⁻¹) at 0.90 eV, which is at the band gap of 0.90 eV, and 10 per μm at 0.90 eV. At 589 nm (2.10 eV) it is 15 per μm.", "Some polarisation reaches 1 per μm at 0.90 eV, and at 1.33 eV all of them do, a spread of 0.44 eV. By axis, it is first reached at 0.90 eV along a, 1.33 eV along b and 0.95 eV along c.", "Up to 8 eV, the mean ε₂, smoothed by 0.1 eV, has 7 peaks, of which the lowest in energy and the most prominent are 29 at 1.0 eV, 1.3 at 3.4 eV, 1.4 at 4.6 eV and 1.4 at 5.4 eV.", "With the ions held, the mean permittivity is 10.70 in the static limit, for a long-wave index of 3.27 and a birefringence of 3.325. At 589 nm the mean refractive index is 0.00 (0.00 along a, 1.61 along b and 1.01 along c), with a birefringence of 1.612. That photon's energy lies above the direct gap, so the index there is the real part of a complex one, and can change fast with the wavelength. The mean index rises by 1.0807 from 656 to 486 nm, for an Abbe number of -0.9, which doesn't count, since the crystal absorbs at or near those wavelengths.", "Sunlight (AM1.5G) offers 52.1 mA/cm² above the band gap of 0.90 eV, of which a film 500 nm thick on a mirror, with no reflection at its front, absorbs 46.1. With only the radiative loss of a perfect absorber with that gap, the film's efficiency would be 25.7%.", "The shift exceeds the gap that it corrects, so the strength of the absorption near the edge is uncertain. In a magnet one shift for all transitions is crude, and those within an ion's own shell, which colour many such crystals, are missing."]}, "run_times": {"this_property": ["HSE06 single point with band energies, 3 runs (24 atoms, 36 k-points, spin-polarised): from 62 s (bands at 5 k-points) to 1.7 min (bands at 9 k-points) on 16 vCPUs (Intel Xeon), summing to 4.3 min.", "PBEsol+U single point, 2 runs (24 atoms, 8 k-points, spin-polarised): 7 to 8 s each on 4 vCPUs.", "PBEsol+U search for the lowest filling of the orbitals (24 atoms, 8 k-points, spin-polarised, light settings): 31 s on 4 vCPUs (AMD EPYC).", "r²SCAN+U single point with independent-particle optics (24 atoms, 128 k-points, 198 bands, k·p interpolation between the k-points, spin-polarised): 1.7 min on 16 vCPUs (Intel Xeon).", "r²SCAN+U single point with independent-particle optics (24 atoms, 128 k-points, 1 k-point for the optics, 48 empty bands, spin-polarised): 32 s on 16 vCPUs (Intel Xeon).", "Together these used 1.8 vCPU-hours."]}}